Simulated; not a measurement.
{"formula": "YAlO3", "space_group": "P6_3/mmc", "property": "an insulator's optical gap, which is its quasiparticle gap less the exciton's binding", "method": {"name": "G₀W₀ with the Bethe–Salpeter equation, starting from the crystal as relaxed in r²SCAN", "program": "dft", "as_run": ["Optical gap by G₀W₀ and the Bethe–Salpeter equation, in the DFT code, from r²SCAN's states on its structure from r²SCAN. Spin–orbit coupling, phonons and the ions' screening are left out."], "by_quantity": ["optical gap: G₀W₀ and the Bethe–Salpeter equation, for the lowest exciton, which may be dark or indirect; estimated for the indirect exciton, with the direct one at 6.13 eV"], "in_general": "The lowest singlet exciton's binding energy is taken off G₀W₀'s gap from r²SCAN, which copper can make 1 eV too low. Spin–orbit coupling, phonons and the ions' screening are left out. The result missed 45 measured optical gaps above 3 eV by 0.4 eV on average, against HSE06's 0.8. It was 0.3 eV too high in d⁰ and f⁰ oxides under 5 eV, probably partly because our basis is incomplete, and averaged 0.3 too low above 5 eV. The DFT code calculates the quasiparticle levels and solves the equation. Our own scripts extrapolate both in k-points and basis, subtract the binding from the gap, and use the Wannier–Mott formula for an exciton that is too wide.", "caveats": ["No parameter was fitted to measurement, but r²SCAN is G₀W₀'s usual start here because it came nearest to measured gaps in tests, which may have included this crystal.", "This hexagonal YAlO₃ follows an early report. A later study finds that compound to hold carbonate."]}, "notes": ["Optical gap by G₀W₀ and the Bethe–Salpeter equation, in the DFT code, from r²SCAN's states on its structure from r²SCAN. Spin–orbit coupling, phonons and the ions' screening are left out."], "structure": {"cell": {"a": 3.456, "c": 11.365}, "sites": [["Y", "2a", 0, 0, 0], ["Al", "2c", "1/3", "2/3", 0.25], ["O", "2b", 0, 0, 0.25], ["O", "4f", "1/3", "2/3", 0.0916]], "relaxed_in": "r²SCAN", "starting_structure": "a calculated one from the Materials Project"}, "values": {"optical_gap_by_G₀W₀_and_the_Bethe–Salpeter_equation_in_eV": "5.74 (estimated for the indirect exciton, with the direct one at 6.13 eV)", "energy_of_the_lowest_direct_exciton_by_G₀W₀_and_the_Bethe–Salpeter_equation_in_eV": 6.13, "excess_of_the_least_direct_gap_over_the_band_gap_by_G₀W₀_before_the_exciton_in_eV": 0.39, "binding_energy_of_the_exciton_that_the_optical_gap_counts_in_eV": 0.45, "band_gap_by_G₀W₀_before_the_exciton_in_eV": 6.19, "is_found_to_have_a_dark_or_weak_lowest_exciton_with_no_bright_line_within_0.4_eV_(counted_as_no_if_its_brightness_isn't_calculated)": false}, "notes_on_the_results": {"notes": ["Band gap by G₀W₀: 6.19 eV, indirect, from K to Γ. The least direct gap is 6.58 eV, at Γ.", "On r²SCAN's bands, all moved by one shift, the equation binds the lowest singlet exciton by 0.45 eV below the least direct gap, with an electronic permittivity of 3.28 in the random-phase approximation, after numerical corrections to the 0.44 and 0.42 eV that meshes of 400 and 784 k-points give. On G₀W₀'s own levels, by a run on a coarse mesh, that becomes 0.45 eV.", "The lowest singlet is bright.", "Optical gap: 5.74 eV, with a numerical error of about 0.10 eV. That is an estimate of the indirect exciton's energy. Only the direct exciton is calculated, which lies at 6.13 eV, and the indirect one is taken to be bound as strongly. A compact exciton gains less from an indirect gap, so the real edge may lie somewhat higher. Light makes an indirect exciton only with a phonon, so absorption begins weakly."], "on_the_method": {"caveats": ["Optical gap: 5.74 eV, with a numerical error of about 0.10 eV. That is an estimate of the indirect exciton's energy."], "uncertainty_of_the_calculation": {"optical gap": "0.1 eV"}}}, "run_times": {"this_calculation": ["G₀W₀@r²SCAN quasiparticle energies with their ground state, 6 runs (10 atoms): from 6 s (9 k-points, 299 bands, 100 eV screening cutoff) to 68 s (54 k-points, 299 bands, 100 eV screening cutoff) on 4 vCPUs, summing to 3.3 min.", "r²SCAN single point with band energies, 3 runs (10 atoms): from 5 s (98 k-points, bands at 24 k-points) to 6 s (484 k-points, bands at 16 k-points) on 4 vCPUs (AMD EPYC), summing to 17 s.", "r²SCAN DFPT permittivity and Born charges with their ground state (10 atoms, 147 k-points, 256-point k-mesh for the field's response in a reduced basis, 576-point k-mesh for the sum of the electric susceptibility): 65 s on 4 vCPUs (AMD EPYC).", "BSE@r²SCAN singlet and triplet excitons with their ground state and RPA screening, 5 runs (10 atoms): from 7 s (72 k-points, 8 valence and 4 conduction bands, 94 empty bands in the screening, 50 eV screening cutoff) to 6.8 min (784 k-points, 8 valence and 4 conduction bands, 94 empty bands in the screening, 50 eV screening cutoff) on 16 vCPUs, summing to 9.5 min.", "BSE@G₀W₀@r²SCAN singlet exciton with its quasiparticle energies and ground state (10 atoms, 72 k-points, 8 valence and 4 conduction bands, 267 empty bands in the screening, 100 eV screening cutoff): 60 s on 16 vCPUs (AMD EPYC).", "Together these used 3.1 vCPU-hours."]}}